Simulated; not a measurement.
{"formula": "Ti3Mn2Pd", "space_group": "P4/mmm", "property": "Bader charges", "method": {"name": "r²SCAN, with Bader's analysis of the density", "program": "our DFT code", "known_error": "In our tests on over 100 crystals, our DFT code's and VASP's mean charges of an element differed by 0.01 e in the median, and by about 0.3 e at most, in perchlorates, where our DFT code's match a calculation with all the electrons."}, "notes": ["A Bader charge is not an oxidation state: in a salt it's usually smaller, and in an alloy it also counts how the atoms share the space.", "Our own script averages the atoms' charges, and gives any maximum of the density on a bond between two like atoms of a non-metal or metalloid to those atoms.", "Electrons between the atoms, as in an electride, count as an atom's unless the density has a maximum there."], "structure": {"cell": {"a": 3.011, "c": 9.145}, "sites": [["Ti", "1a", 0, 0, 0], ["Ti", "2g", 0, 0, 0.3117], ["Mn", "2h", 0.5, 0.5, 0.167], ["Pd", "1d", 0.5, 0.5, 0.5]], "relaxed_in": "r²SCAN", "starting_structure": "a calculated one from the Open Quantum Materials Database"}, "values": {"mean_charges_e": {"Ti": 1.22, "Mn": -1.2, "Pd": -1.27}, "mean_basin_volumes_Å3": {"Ti": 10.0, "Mn": 16.4, "Pd": 20.1}}, "ground_state": {"method": "r²SCAN", "program": "our DFT code", "energy_above_hull_meV_per_atom": 0, "magnetic_order": "none"}, "run_times": {"this_property": ["Our DFT code, r²SCAN single point with Bader charges (6 atoms, 1,024 k-points): 19 s on 4 vCPUs (AMD EPYC)."]}}